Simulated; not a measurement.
{"formula": "ZrMoO4", "space_group": "I4_1/amd", "property": "effective masses", "method": {"name": "r²SCAN+U without spin–orbit coupling or phonons, as the bare bands' conductivity masses, averaged over each edge's carriers at 300 K", "program": "The DFT code and BoltzTraP2 26.3.1", "known_error": "We have no test on magnets, whose masses depend strongly on the functional and the U."}, "notes": ["A carrier's mass is the harmonic mean over directions.", "The distance to the next band is the least at one k-point, among the states within 0.1 eV of the edge.", "A density-of-states mass is that of one band with both spins which would hold as many carriers.", "The moments are held in their order, which a real crystal may have lost at 300 K. Another order, even of nearly the same energy, can halve or double a heavy mass.", "These masses can depend strongly on the U, and with the same U two codes differed by a quarter in one of our tests. Real carriers in such a crystal may hop as small polarons, which are left out.", "Coordinates of k are in the reciprocal axes of the conventional cell.", "The remaining notes are on the crystal's structure and ground state.", "The gap in r²SCAN+U may be too narrow, but a U on Mo or W can also open a gap in a crystal that is really a metal.", "r²SCAN+U can choose the wrong magnetic order, or give one to a crystal that really has none."], "caution": "Some of these results are doubtful; see the notes after them.", "structure": {"origin_choice": 2, "cell": {"a": 5.018, "c": 10.034}, "sites": [["Zr", "4a", 0, 0.75, 0.125], ["Mo", "4b", 0, 0.25, 0.375], ["O", "16f", 0.2562, 0, 0]], "relaxed_in": "r²SCAN+U (U = 2.7 eV on Mo)", "starting_structure": "a calculated one from the Alexandria database"}, "values": {"electron_mass_mₑ": 1.1, "electron_masses_by_direction_mₑ": {"in the ab plane": 0.78, "along c": 8.6}, "electron_density_of_states_mass_mₑ": 2.3, "effective_density_of_conduction_states_at_300_K_per_cm3": 8.9e+19, "conduction_bottom_at": "near k = (0.45, 0.45, 0)", "distance_to_the_next_conduction_band_of_its_spin_eV": 0.0, "distance_to_the_conduction_bottom_of_the_other_spin_eV": 0.51, "hole_mass_mₑ": 2.1, "hole_masses_by_direction_mₑ": {"in the ab plane": 2.4, "along c": 1.6}, "hole_density_of_states_mass_mₑ": 3.2, "effective_density_of_valence_states_at_300_K_per_cm3": 1.5e+20, "valence_top_at": "zone-boundary point k = (0.5, 0, 0.5)", "distance_to_the_next_valence_band_of_its_spin_eV": 0.02, "distance_to_the_valence_top_of_the_other_spin_eV": 0.56}, "ground_state": {"method": "r²SCAN+U", "program": "dft", "energy_above_hull_meV_per_atom": 46, "magnetic_order": "ferromagnetic"}, "notes_on_the_results": {"notes": ["HSE06 puts the conduction bottom at Γ, so the electrons' masses may differ from these.", "The remaining notes are on the crystal's structure and ground state.", "The gap depends on the magnetic order: on the k-points of the final runs in r²SCAN+U, an order with opposed spins at +1.4 meV per Mo has a gap about 0.4 eV wider than the given order's."]}, "run_times": {"this_property": ["r²SCAN+U single point with band energies, 6 runs (12 atoms, 288 k-points, spin-polarised): from 8 s (bands at 48 k-points) to 19 s (bands at 320 k-points) on 16 vCPUs (AMD EPYC), summing to 81 s.", "BoltzTraP2, band interpolation and Boltzmann transport (12 atoms, 4 bands, 644 irreducible k-points): 29 s on 4 vCPUs (AMD EPYC).", "Together these used 24 vCPU-minutes."]}}